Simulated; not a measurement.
{"formula": "Tl2PbPuS4", "space_group": "P2/m", "property": "altermagnetism and spin splitting", "method": {"name": "r²SCAN+rVV10", "program": "dft", "known_error": "Its classing of a given order agreed with a second analysis for all 137 antiferromagnets in our tests, so it is as sure as the calculated order and structure."}, "notes": ["The values leave out spin–orbit coupling.", "The remaining notes are on the crystal's structure and ground state.", "A partly filled 5f shell has several states in r²SCAN, and a calculation can end in one that is up to 0.1 eV per atom above the lowest, with another gap and another ranking of the magnetic orders.", "The moments on plutonium are the spins alone, without the orbital moment, which opposes the spin and is usually as large or larger. The real moments on plutonium, and their order, may be quite different, or they may vanish. With five 5f electrons plutonium's real moment is about 1 μB at most, and with six it is zero, so a larger spin here doesn't mean a larger real moment.", "r²SCAN puts the filled 5f levels of plutonium too high and the empty ones too low, so the real gap may be much wider than r²SCAN's.", "r²SCAN+rVV10 can choose the wrong magnetic order, or give one to a crystal that really has none."], "structure": {"cell": {"a": 7.191, "b": 4.124, "c": 7.658, "beta": 107.93}, "sites": [["Tl", "1a", 0, 0, 0], ["Tl", "1e", 0.5, 0.5, 0], ["Pb", "1f", 0, 0.5, 0.5], ["Pu", "1g", 0.5, 0, 0.5], ["S", "2m", 0.2651, 0, 0.7094], ["S", "2n", 0.2849, 0.5, 0.2969]], "relaxed_in": "r²SCAN+rVV10", "starting_structure": "a calculated one from the Alexandria database"}, "values": {"is_altermagnet": false, "largest_spin_moment_within_a_sphere_μB": 4.12}, "ground_state": {"method": "r²SCAN+rVV10", "program": "dft", "energy_above_hull_meV_per_atom": 18, "magnetic_order": "antiferromagnetic"}, "notes_on_the_results": {"notes": ["In the calculated order, spins are opposed in all of the Pu–Pu pairs at 4.12 Å. The real crystal's pattern can be another.", "It isn't an altermagnet, since a translation takes one spin's atoms to the other's, which makes the two spins' bands the same at every k-point. None of the orders that were searched is one."]}}